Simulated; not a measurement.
{"formula": "MgZr2Cu", "space_group": "P4mm", "property": "relaxed structure and formation energy", "method": {"name": "r²SCAN", "program": "dft", "known_error": "On alloys and other crystals with few anions or none in our tests, it missed measured formation enthalpies by 0.05 eV per atom and volumes by 1.5% on average. Its competing phases and elements may have used any of our builds. Put on one zero, their energies agreed within 0.13 meV per atom in nine of ten, but about one magnetic run in fifty ended in another state."}, "notes": ["A learned potential took the relaxation's first steps, and DFT finished it. No distortion of lower symmetry was looked for, except any that an order of spins or orbitals brings, so the crystal may be unstable against one.", "The hull is built from a list of measured and predicted phases of these elements, in the same method. Most of those were relaxed by a learned potential and then loosely by DFT, which in a few left the potential's cell as it was.", "In our tests the cohesive energies of 22 transition metals missed by 0.4 eV per atom on average, and a compound carries its elements' errors in proportion.", "The states at the Fermi level are averaged over about 0.1 eV.", "A label such as Zr1 counts that element's sites, in the structure's order.", "The formation energy is relative to hcp Mg, ω-Zr (lower in r²SCAN than its usual form) and fcc Cu.", "Our list of phases has no other structure of this formula, so none was compared."], "structure": {"cell": {"a": 3.16, "c": 7.981}, "sites": [["Mg", "1a", 0, 0, 0], ["Zr", "1a", 0, 0, 0.4166], ["Zr", "1b", 0.5, 0.5, 0.6918], ["Cu", "1b", 0.5, 0.5, 0.1991]], "relaxed_in": "r²SCAN", "before_relaxation": {"source": "a calculated one from the Alexandria database", "space_group": "P4mm", "cell": {"a": 3.154, "c": 8.075}, "sites": [["Mg", "1a", 0, 0, 0], ["Zr", "1a", 0, 0, 0.4242], ["Zr", "1b", 0.5, 0.5, 0.6977], ["Cu", "1b", 0.5, 0.5, 0.2014]]}}, "values": {"formation_energy_eV_per_atom": -0.071, "energy_above_hull_meV_per_atom": 33, "cohesive_energy_eV_per_atom": 4.32, "band_gap_eV": 0.0, "states_at_fermi_level_per_eV_per_atom": 0.48, "unenhanced_sommerfeld_coefficient_mJ_per_K2_per_mol_of_atoms": 1.13, "density_g_per_cm3": 5.63, "volume_Å3_per_atom": 19.93, "magnetic_order": "none", "dimensions_of_bonding": 3, "is_polar": true, "nearest_neighbours_Å": {"Mg–Cu": 2.74, "Zr–Cu": 2.83, "Zr–Zr": 3.13}, "neighbours": {"Mg": "4 Cu at 2.74 Å, 4 Mg at 3.16 Å and 5 Zr at 3.32 Å", "Zr1": "4 Cu at 2.83 Å and 8 Zr (4 at 3.13 and 4 at 3.16 Å)", "Zr2": "8 Zr (4 at 3.13 and 4 at 3.16 Å) and 4 Mg at 3.32 Å [cuboctahedron]", "Cu": "4 Mg at 2.74 Å, 4 Zr at 2.83 Å and 4 Cu at 3.16 Å [distorted cuboctahedron]"}, "lowest_mixture_of_other_formulas": [{"formula": "MgZr2Cu2", "space_group": "P4_2/mnm", "share_of_atoms": 0.417, "formation_energy_eV_per_atom": -0.152, "structure_is_by_analogy": true}, {"formula": "MgZr", "space_group": "P4/nmm", "share_of_atoms": 0.333, "formation_energy_eV_per_atom": -0.023, "structure_is_from": "OQMD"}, {"formula": "Zr2Cu", "space_group": "I4/mmm", "share_of_atoms": 0.25, "formation_energy_eV_per_atom": -0.128, "structure_is_from": "the Materials Project"}], "energy_above_that_mixture_meV_per_atom": 33}, "notes_on_the_results": {"notes": ["The relaxed crystal is itself among the listed phases, one from Alexandria.", "No lower state came from starting with parallel spins."]}, "run_times": {"relaxation_and_ground_state": ["The learned potential PET-MAD, first guess at the structure, which DFT may not use (4 atoms): 12 s on 4 vCPUs (AMD EPYC).", "r²SCAN single point, 4 runs (4 atoms): from 6 s (384 k-points, light settings) to 11 s (384 k-points, spin-polarised, light settings) on 4 vCPUs (AMD EPYC), summing to 34 s.", "r²SCAN relaxation (4 atoms, 486 k-points, 5 steps): 14 s on 4 vCPUs (AMD EPYC).", "r²SCAN relaxation (4 atoms, 2,700 k-points, 5 steps): 16 s on 16 vCPUs (AMD EPYC).", "r²SCAN single point with band energies (4 atoms, 588 k-points, bands at 256 k-points): 12 s on 4 vCPUs (AMD EPYC).", "Together these used 9.1 vCPU-minutes."]}}